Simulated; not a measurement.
{"property": "core-level binding energies and their shifts (XPS)", "surface": "hydroxylated hexagonal La₂O₃(0001), with 10.0 OH per nm²", "species": "What this step leaves on the surface.", "step": "First ligand exchange, on hydroxylated hexagonal La₂O₃(0001), with 10.0 OH per nm²: SiH₃(NiPr₂) binds at O–H and loses NiPr₂ as HNiPr₂", "equation": "O–H* + SiH₃(NiPr₂) → O–SiH₃* + HNiPr₂", "notation": "A star marks what is bound to the surface. NiPr₂ is diisopropylamido.", "molecules": ["SiH₃(NiPr₂), (diisopropylamino)silane (DIPAS)", "HNiPr₂, diisopropylamine"], "structure_from": "r²SCAN+rVV10 in our DFT code relaxed it, after a search with a learned potential. In that functional the step's energy is -1.13 eV, where a negative one is downhill. That doesn't show that the step occurs, and the product may have lower forms.", "series": ["Core levels after a step on several surfaces: SiH₃(NiPr₂) binds at X–H and loses NiPr₂ as HNiPr₂, changing the surface"], "slab": "The slab was cut from the bulk crystal, with 2 layers of five planes, of which the lowest is held. Water was split on it, at places that were sought with the learned potential PET-MAD and ranked in r²SCAN+rVV10. Its top layer is an oxyhydroxide, with one OH in twelve buried. Its back is bare and relaxed. Here its cell has 60 O, 36 La, 14 H and Si in all, on 1.20 nm², which makes 0.83 of the added species per nm². The ending has many forms. This is the lowest that a search found in this cell, and an adsorbate may bring about a lower one. The clean face is metastable, as a rearranged form of a slab of 108 atoms lies about 0.2 eV lower in r²SCAN+rVV10.", "definition": "A binding energy is the energy that takes one electron out of that atom's core shell, with the other electrons relaxed and the nuclei held, as in the main line of an X-ray photoelectron spectrum (XPS). It counts from the clean face's vacuum level, with the substrate's own lines held where they are on the clean face, as spectra are aligned in practice. A measured spectrum counts from the sample's Fermi level, and so lies several eV lower, so it's the distances between the lines here, the substrate's included, that compare with one. A shift is this line less the other, so that a positive one is a higher binding energy. Its initial-state part is the change in the depth of the shell's Kohn–Sham level without a hole, and its final-state part is the rest, which is negative where the hole is better screened. Satellites, multiplets and vibrations are left out.", "method": "Plane-wave PAW DFT in VASP 6.6.1, in r²SCAN, HSE06 and PBEsol, all on that one structure, with a cutoff of 450 eV, real-space projectors, Gaussian smearing of 0.05 eV, the Γ point, and the Coulomb kernel cut off across the vacuum. The PAW files are O, La, H and Si_GW. Each energy is the difference of two self-consistent total energies, with and without the hole (ΔSCF). The hole is spherical and has no spin, and the rest of the core is frozen. The runs have no spin. The electron leaves the slab. Our own classical correction turns the thin slab, with a hole in every cell, into a thick solid with one hole. It treats the hole as a charge in a layered dielectric (after Komsa and Pasquarello, Phys. Rev. Lett. 110, 095505, 2013), whose permittivity is the slab's own answer to a field in r²SCAN. With a hole the bands' fillings are held, with few or no empty bands, so VASP's warnings of too few bands and of their order are expected. The energy is minimised until a step gains under 3 meV, or for at most 16 steps (twice, if those still gain over 30), in PBEsol from the ground state's orbitals, and then in each other functional from the last one's. That aims at the state which grows out of the ground state, though where the hole pulls an empty level down, electrons can drift into it. Charges are Bader's, from critic2, and count the hole's own. They're only a rough guide to a shift, since a hole makes its atom's basin swell, and the border between two atoms of one element moves easily. So a species' gain of Bader electrons overstates what the hole draws from the slab, most of all where its atom is bonded to the surface. A bond here is a distance within about 0.4 Å of the sum of two covalent radii. For H that is 0.3 Å, so a line's fragment may be named without an H that bridges to the surface.", "scale": "The calculation gives only differences, so each functional is made to match one measured line of each element, which no shift depends on: Si 2p3/2 at 107.1 eV in SiH4 gas (our estimate from the 107.3 eV that Ozaki et al., 2016 give for Si 2p, which we take for the doublet's centre); O 1s at 539.9 eV in H2O gas (as given by Ozaki et al., 2016).", "known_errors": "Our lab check was on OH, water and small molecules on oxides, half of them on TiO₂. r²SCAN missed 14 measured shifts between two lines of one element in one sample by 0.30 eV on average, or 11% of their mean size (HSE06 by 0.31 eV and PBEsol by 0.29 eV), and by 1.1 at most, and had the right sign in 14 of the 14 of 0.2 eV or more. It missed 4 distances between lines of unlike elements by 0.34 eV on average, or 0.16% (HSE06 by 0.26 eV and PBEsol by 0.53 eV), and by 0.5 at most. That met our own marks. It had no case like this one, with such a species on this sort of substrate, so these values' errors may be larger. On the molecules by which we chose the PAW files, r²SCAN's shifts differed on average from those of all-electron PySCF, whose whole core relaxes, by 0.18 eV for Si (7%; 6 molecules; 0.11 eV in the final-state part alone) and 0.03 eV for O (2%; 8 molecules; 0.05 eV in the final-state part alone). In tests on a few insulators and semiconductors, a line moved by 0.03 eV on average and 0.16 at most with the holes twice as far apart, at the same coverage (21 holes, in PBEsol); by 0.03 eV on average and 0.10 at most with a thicker slab (9 holes, in PBEsol); by 0.01 eV on average and 0.08 at most with a finer k-mesh (15 holes, in PBEsol); by 0.03 eV on average and 0.13 at most with a cutoff of 600 eV and exact projectors (9 holes, in r²SCAN). Between our thin slabs of one compound, the distance of the substrate's own lines from each other varies by up to about 0.4 eV (0.7 in SrTiO₃). No shift of a surface species from a free molecule was checked against measurements, and such a one also has the error of the face's vacuum level. The lines are for this coverage, and include the field of the species in the other cells. In three PBEsol tests outside metals, a quarter of the coverage moved a line by 0.14 to 0.37 eV, or 14 to 27% of the species' change to the vacuum level. A line also depends on its structure: bonds 0.02 Å shorter moved one molecule's Hf 4f by 0.22 eV.", "not_calculated": "La's line, which charge transfer splits in two.", "substrate": {"about": "Its own lines are of a hole on one atom near the clean slab's middle, which is only 6 Å under its outermost atoms, moved by their initial-state shifts to the mean of that element's atoms there.", "doubt": "The energy of the hole in O was slow to settle, so such a line, and the shifts from it, are less sure.", "binding_energy_eV": {"O 1s": {"r²SCAN": 532.08, "HSE06": 532.0, "PBEsol": 532.34}}, "standard_deviation_of_those_atoms'_levels_in_r²SCAN_eV": {"O": 0.11}, "electronic_permittivity_in_the_slab's_middle_in_r²SCAN": 4.2, "change_of_the_vacuum_level_from_the_clean_face's_in_r²SCAN_eV": 0.22}, "lines": [{"line": "Si 2p3/2", "atom": "Si1", "which_is": "Si in SiH3, bonded to 3 H, and to O of the surface", "atoms_like_it_with_itself": 1, "bond_lengths_ang": {"H": [1.49, 1.5, 1.51], "surface O": [1.6]}, "height_over_the_clean_face's_outermost_heavy_atom_ang": 1.4, "doubt": "Its energy was slow to settle, as La₂O₃'s is without a hole too, and so is a little less sure.", "binding_energy_eV": {"r²SCAN": 105.13, "HSE06": 105.18, "PBEsol": 105.02}, "shifts": [{"from": "free SiH3(NiPr2)'s Si bonded to 3 H and N", "eV": {"r²SCAN": -1.28, "HSE06": -1.26, "PBEsol": -1.36}, "initial-state_part_in_r²SCAN_eV": -0.33, "final-state_part_in_r²SCAN_eV": -0.95}], "in_r²SCAN": {"bader_charge_without_and_with_the_hole_e": [2.79, 2.2], "species'_gain_of_bader_electrons_with_the_hole": 0.33, "correction_for_the_hole's_images_already_included_eV": 3.26}}, {"line": "O 1s", "atom": "O2", "which_is": "surface O bonded to 2 La, and to Si of the species", "atoms_like_it_with_itself": 1, "bond_lengths_ang": {"La": [2.54, 2.55], "species Si": [1.6]}, "hydrogen_bonds": ["accepted from O, 2.25 Å from the H"], "height_over_the_clean_face's_outermost_heavy_atom_ang": 0.0, "doubt": "Its energy was slow to settle, as La₂O₃'s is without a hole too, and so is a little less sure.", "binding_energy_eV": {"r²SCAN": 534.19, "HSE06": 534.13, "PBEsol": 534.27}, "shifts": [{"from": "the substrate's own line", "eV": {"r²SCAN": 2.11, "HSE06": 2.13, "PBEsol": 1.94}, "initial-state_part_in_r²SCAN_eV": 1.01, "final-state_part_in_r²SCAN_eV": 1.1}], "in_r²SCAN": {"bader_charge_without_and_with_the_hole_e": [-1.56, -0.9], "correction_for_the_hole's_images_already_included_eV": 3.1}}], "agreement_of_the_functionals": {"shifts_whose_sign_they_agree_on": 2, "shifts_whose_sign_they_disagree_on": 0, "their_mean_span": "0.15 eV, or 9% of the shifts' mean size"}, "clean_face's_top_atoms'_binding_energies_in_r²SCAN_eV": ["O bonded to H and 2 La, 0.0 Å deep: 534.17", "O bonded to H and 3 La, 0.3 Å deep: 534.66", "O bonded to 4 La, 2.4 Å deep: 532.16", "O bonded to 6 La, 3.3 Å deep: 531.82", "O bonded to 5 La, 3.2 Å deep: 531.90"], "structure": {"about": "In Å, with z along the outward normal. The atoms with lines are numbered, and the rest of the species and the slab's nearest atoms follow.", "cell_ang": [[11.786, 0.0, 0.0], [-5.893, 10.207, 0.0], [0.0, 0.0, 25.0]], "atoms": ["Si1 0.00 0.00 0.00", "O2 -0.71 -0.32 -1.40", "H 0.94 1.17 -0.07", "H -0.97 0.33 1.09", "H 0.84 -1.13 0.51", "H -0.24 2.48 -1.33", "H 2.21 -1.02 -1.24", "H -2.89 -0.45 -0.91", "La 0.04 -2.11 -3.04", "La -2.03 0.88 -3.21", "H 1.86 3.60 -0.65", "H 1.80 -3.44 -0.70", "O -3.60 -0.24 -1.53", "O -0.41 2.50 -2.28", "O 2.17 -0.73 -2.16", "H -2.03 -3.01 -0.74", "O -2.01 -1.44 -3.95", "O 1.99 3.68 -1.60", "O -2.04 -3.23 -1.68", "La 1.83 1.47 -3.16", "O 0.24 0.29 -4.51", "O 1.84 -3.49 -1.66"]}, "run_times": ["the ground state of a slab in VASP, in PBEsol and then r²SCAN and then HSE06, with its answer to a field (111 atoms): 6,602 s on 16 vCPUs (AMD EPYC).", "a core hole of a slab in VASP, in PBEsol and then r²SCAN and then HSE06, 2 runs (111 atoms): 1,876 to 2,791 s each on 16 vCPUs (AMD EPYC, Intel Xeon)."]}